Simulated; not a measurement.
{"formula": "Na2MgSiO4", "space_group": "Pna2_1", "property": "Bader charges", "method": {"name": "r²SCAN, with Bader's analysis of the density", "program": "our DFT code", "known_error": "In our tests on over 100 crystals, our DFT code's and VASP's mean charges of an element differed by 0.01 e in the median, and by about 0.3 e at most, in perchlorates, where our DFT code's match a calculation with all the electrons."}, "notes": ["A Bader charge is not an oxidation state: in a salt it's usually smaller, and in an alloy it also counts how the atoms share the space.", "Our own script averages the atoms' charges, and gives any maximum of the density on a bond between two like atoms of a non-metal or metalloid to those atoms.", "The remaining notes are on the crystal's structure and ground state.", "The gap in r²SCAN is typically 20 to 30% too narrow, by our tests."], "values": {"mean_charges_e": {"Na": 0.87, "Mg": 1.74, "Si": 3.3, "O": -1.7}, "mean_basin_volumes_Å3": {"Na": 8.8, "Mg": 5.1, "Si": 2.8, "O": 18.9}}, "structure": {"cell": {"a": 10.91, "b": 5.267, "c": 7.038}, "sites": [["Na", "4a", 0.0892, 0.237, 0], ["Na", "4a", 0.1572, 0.7088, 0.2461], ["Mg", "4a", 0.1577, 0.6979, 0.75], ["Si", "4a", 0.0939, 0.194, 0.498], ["O", "4a", 0.0526, 0.7473, 0.9696], ["O", "4a", 0.111, 0.8875, 0.5273], ["O", "4a", 0.1444, 0.338, 0.6884], ["O", "4a", 0.1707, 0.2778, 0.3074]], "relaxed_in": "r²SCAN", "starting_structure": "a measured one from the Crystallography Open Database"}, "ground_state": {"method": "r²SCAN", "program": "our DFT code", "energy_above_hull_meV_per_atom": 0, "magnetic_order": "none"}, "run_times": {"this_property": ["Our DFT code, r²SCAN single point with Bader charges (32 atoms, 108 k-points): 20 s on 16 vCPUs (AMD EPYC)."]}}